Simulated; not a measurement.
{"formula": "SrIn4Ge2", "space_group": "Cmmm", "property": "optical response and colour of a metal", "method": {"name": "r²SCAN", "program": "dft", "known_error": "In our tests on 21 metals, its reflectance near 633 nm missed the measured one by 4 percentage points in the median, but by 19 to 28 in copper, TiN and AuAl₂, and in an earlier test by 38 in VN."}, "notes": ["The spectrum is that of independent particles, without local fields or spin–orbit coupling. The free electrons' damping isn't calculated, but taken as 0.1 eV. The transitions between bands are smeared by 0.1 eV, and their lifetimes, which would smooth peaks and dips, are left out.", "A reflectance is a flat surface's at normal incidence, and the colour is that of its mirror reflection in daylight. They and ε are means over polarisations. The film is free-standing and has that mean ε, and the sunlight is AM1.5G. The sphere is far smaller than the wavelength, and a value for a range is a mean over photon energy.", "The lowest plasmon is taken as the first energy at which ε₁ rises through zero with an ε₂ under 2, or under 5 if that zero is sharp. The strongest peak of energy loss can lie far higher. Over 8 eV ε₁ often grazes zero, so the plasmon can be many eV wide, and another zero could have counted. Its energy hasn't been tested against measurement."], "values": {"unscreened_plasma_energy_of_free_electrons_eV": 5.52, "least_unscreened_plasma_energy_over_polarisations_eV": 4.94, "polarisation_of_plasmon_and_onset": "along b", "lowest_plasmon_eV": 11.62, "interband_onset_eV": null, "reflectance_percent": {"450 nm": 69, "550 nm": 72, "633 nm": 72, "650 nm": 71}, "permittivity_at_633_nm": {"ε1": -17, "ε2": 27}, "interband_ε2": {"0.5 eV": 107, "0.75 eV": 71, "1 eV": 63, "1.25 eV": 40, "1.5 eV": 32, "2 eV": 25, "3 eV": 13, "5 eV": 3.3}, "plasmonic_quality_−ε1/ε2_at_633_nm": 0.63, "colour_CIELAB": {"L*": 88, "a*": 0, "b*": 2, "C*": 2}, "sunlight_absorbed_by_an_opaque_piece_percent": 26, "daylight_through_a_10_nm_film_percent": 17, "width_of_hyperbolic_range_eV": 0.0, "absorption_of_a_small_sphere_in_water_um2_per_um3": {"400 to 700 nm": 11, "700 to 1350 nm": 3.1}, "mean_interband_ε2_from_800_to_2500_nm": 58}, "structure": {"cell": {"a": 4.484, "b": 17.926, "c": 4.562}, "sites": [["Sr", "2a", 0, 0, 0], ["In", "4i", 0, 0.3215, 0], ["In", "4j", 0, 0.1776, 0.5], ["Ge", "4j", 0, 0.4312, 0.5]], "relaxed_in": "r²SCAN", "starting_structure": "a calculated one from the Alexandria database"}, "ground_state": {"method": "r²SCAN", "program": "dft", "energy_above_hull_meV_per_atom": 121, "magnetic_order": "none"}, "notes_on_the_results": {"notes": ["The free electrons' plasma energy is 5.52 eV (5.0 along a, 6.5 along b and 4.9 along c). The plasmon is given for light polarised along b, where the crystal conducts best. With the transitions between bands, the lowest plasmon lies at 11.62 eV, where that polarisation's ε₁ rises through zero and ε₂, with the free electrons' part, is 0.12.", "For light polarised along b, the ε₂ of the transitions between bands is already over 1 at 0.3 eV, the lowest energy that is looked at, so no onset is given. A clear window, in which it stays under 1 just above the plasmon, is looked for only where the plasmon lies under 5 eV.", "At 633 nm, by axis, ε is −7.0 + 32i along a, −32 + 19i along b and −11 + 28i along c. Depending on the polarisation, it reflects 65% along a, 84% along b and 67% along c, a contrast of 19 points.", "The absorption of a small sphere of it in water has no strong, clear peak between 0.5 and 5 eV, but rises to 104 μm² per μm³ by 5 eV. The sphere's plasmon needs ε₁ near −3.5 and a small ε₂.", "From 0.72 eV to 0.84 eV, ε₁ is negative for one polarisation and positive for another. But to count as hyperbolic it has to be larger in size than ε₂ in both, and no such range is 0.05 eV wide. Within that stretch it comes nearest at 0.76 eV, where ε is −18 + 63i along a, −112 + 103i along b and 3.2 + 66i along c."]}, "run_times": {"this_property": ["r²SCAN single point with independent-particle optics (7 atoms, 320 k-points, 160-point k-mesh for the optics, 103 bands, k·p interpolation between the k-points): 93 s on 4 vCPUs (AMD EPYC)."]}}